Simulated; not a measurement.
{"formula": "TeO2", "space_group": "Fdd2", "property": "Bader charges", "method": {"name": "r²SCAN, with Bader's analysis of the density", "program": "our DFT code", "known_error": "In our tests on over 100 crystals, our DFT code's and VASP's mean charges of an element differed by 0.01 e in the median, and by about 0.3 e at most, in perchlorates, where our DFT code's match a calculation with all the electrons."}, "notes": ["A Bader charge is not an oxidation state: in a salt it's usually smaller, and in an alloy it also counts how the atoms share the space.", "Our own script averages the atoms' charges, and gives any maximum of the density on a bond between two like atoms of a non-metal or metalloid to those atoms.", "The values leave out spin–orbit coupling.", "The remaining notes are on the crystal's structure and ground state.", "The gap in r²SCAN is typically 20 to 30% too narrow, by our tests."], "values": {"mean_charges_e": {"Te": 2.41, "O": -1.2}, "mean_basin_volumes_Å3": {"Te": 18.2, "O": 14.8}}, "structure": {"cell": {"a": 8.207, "b": 10.389, "c": 4.496}, "sites": [["Te", "8a", 0, 0, 0], ["O", "16b", 0.1015, 0.1879, 0.9641]], "relaxed_in": "r²SCAN", "starting_structure": "a calculated one from the Alexandria database"}, "ground_state": {"method": "r²SCAN", "program": "our DFT code", "energy_above_hull_meV_per_atom": 14, "magnetic_order": "none"}, "notes_on_the_results": {"notes": ["The remaining notes are on the crystal's structure and ground state.", "The crystal lies 14 meV per atom above another structure of this formula, a measured one (COD 1530871) in space group P4_32_12."]}, "run_times": {"this_property": ["Our DFT code, r²SCAN single point with Bader charges (6 atoms, 480 k-points): 11 s on 4 vCPUs (AMD EPYC)."]}}